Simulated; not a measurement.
{"film": "amorphous In–Ga–Zn oxide (In:Ga:Zn = 1:3:6)", "defect": "an oxygen vacancy", "method": "Plane-wave PAW DFT in VASP 6.6.1, with the potentials In_d, Ga_d_GW, Zn, O and H, at 450 eV, in a periodic amorphous cell of about 72 metal atoms, made self-consistent at the one k-point (¼, ¼, ¼). Each run begins with a rough one in PBEsol, which in a charged cell gives a BRMIX warning, as it starts from neutral atoms. Every run is a single point at a structure that r²SCAN relaxed in our DFT code, in a cell that a learned potential had quenched. A defect's structure is a minimum from a search about one site. It needn't be the lowest there, nor its charge the stable one. The cell has one defect for about 100 O, and a uniform background cancels any charge. Its O are matched to the perfect film's by the least movement, which also names any vacant site, and a distance from the defect is from the nearest of that site and its H. r²SCAN and LAK are meta-GGAs, and HSE06 is a screened hybrid. A shift is a core electron's binding energy, as XPS sees it, less its element's mean in the perfect cell. An initial-state shift has no hole, and is that of the depth of r²SCAN's 1s level, for the metals too. A shift with the hole comes from the cost in total energy of taking an electron from one atom's O 1s, In 3d, Ga 2p or Zn 2p shell and out of the cell, while the valence electrons relax, without spin, and the atoms and the other core electrons are held. That cost less the 1s level's depth is set against its mean over eight O, or two atoms of that metal, drawn at random from the perfect cell, and the difference is added to the initial-state shift. A defect's cell is aligned with the perfect one on the levels of the half of the atoms that lie furthest from the defect. The atoms described are any hydroxyl's O, the nearest metal to any H on metal and, where electrons are trapped, the nearby metal or pair of metals whose spheres gain most s electrons in r²SCAN. Beside an H, those must also match the metals that hold the electrons in our DFT code. If that leaves no O or no metal, the most changed one is added, which is that within 4 Å whose 1s level the defect moves most, up or down. In, Ga and Zn count as bonded to O within 2.65, 2.35 and 2.5 Å, and to H within 2.45, 2.2 and 2.25, and H to O within 1.3.", "film's_making": "The film is modelled by 8 cubic, periodic and stoichiometric cells of 154 atoms, with no surface and no hydrogen of their own. A learned potential cooled each from a melt, at 10 K/ps from 1,900 to 700 K, at no pressure. r²SCAN relaxed the cells to zero pressure, though a cube keeps a shear stress of about 1 GPa, and aged them: it put a vacancy (neutral, and +2) or a proton at each O, or a hydride beside each metal atom, relaxed, undid that and relaxed again, and kept any form that was over 0.04 eV lower with no O–O or metal–metal bond. A wider search can still find lower ones. A sputtered or ALD film isn't made so, and its structure may differ.", "known_errors": "An initial-state shift can have the wrong sign beside a defect: in our first 450 or so defects, r²SCAN's hole added 0.4 to 1.0 eV at a hydroxyl, and took 0.3 to 1.0 eV from a metal with trapped electrons, 0.2 ± 0.1 from a hydride's metal and 0.1 ± 0.2 from an O beside a vacancy. Beside a charged defect that was alone, with no free carriers, the shifts would be roughly 0.2 eV higher for each positive charge and lower for each negative one, which can be 100% of them, and that isn't added. The few drawn atoms leave the zero of the shifts with a hole unsure by about 0.04 eV, or 8% of a shift of 0.5 eV. In five defects' cells, a cutoff of 600 eV or four k-points moved r²SCAN's shifts by at most 0.01 eV, or 2% of their mean size. Between gases, such shifts were within about 5% of those of PySCF with all electrons, though each metal had only two or three gases. No larger cell was tried, and no second code has repeated a film.", "lab_check": "Against hydroxyls' measured O 1s shifts in eight crystalline hydroxides and oxyhydroxides, r²SCAN's were 14% (0.16 eV) off on average, mostly too small, which passes our bar of 25%. LAK's and HSE06's were 12% off. In amorphous InGaZnO₄, ZnGa₂O₄ and ZnAl₂O₄, seven separations of O 1s from a metal's line, less the same in that metal's own oxide, were 92% (0.23 eV) off in r²SCAN, which misses that bar, though the sources themselves scatter by 0.1 to 0.3 eV. The shifts of metal–metal bonds in GaSe and InSe had the right sign and were 33% too small, but are too few for a test. No shift at a vacancy or a hydride was checked.", "series": "XPS shifts: oxygen vacancies in amorphous In–Ga–Zn oxide (In:Ga:Zn = 1:3:6)", "cell": {"name": "cell 4, site 107", "atoms_with_no_defect": "In7 Ga21 Zn42 O84", "side_Å": 12.47, "film's_density_g/cm³": 5.44}, "charge": "+2", "metals_about_the_vacant_site_in_the_perfect_film": "GaZn3", "atoms_within_4_Å_of_the_defect_or_described_below,_by_their_numbers_in_this_cell,_xyz_in_Å": "the vacant site: 0.00 0.00 0.00; O 134: 0.61 -0.81 -1.19; Zn 48: 1.36 1.05 -1.14; Ga 24: 1.18 -1.93 0.16; O 84: 1.49 -0.98 1.73; Zn 42: -1.09 -1.20 -1.96; Zn 34: -1.08 0.81 2.24; O 77: -0.25 -2.93 0.78; Zn 33: -0.05 -1.94 2.46; O 150: -2.50 -2.00 -0.83; O 71: 0.59 2.31 -2.35; O 98: 0.51 1.56 2.95; O 76: -2.65 1.56 1.63; O 130: -1.68 0.26 -3.10; O 117: 3.13 0.19 -1.67; O 151: 2.51 2.60 -0.47; Zn 36: 2.15 -1.00 -2.81; O 138: -1.18 -0.70 3.47; Zn 39: 3.71 -0.52 -0.01; O 121: 2.83 -2.53 -0.31; In 1: 2.42 0.41 3.07; Ga 9: -1.86 -3.49 0.06", "about_this_form": ["The film doesn't go back once this defect is undone, so its changes include a lasting rearrangement."], "atoms": [{"line": "O 1s of atom 84", "is": "the most changed O within 4 Å", "neighbours_(and_how_many_O_each_metal_has)": "Ga at 1.86 Å (4 O), Zn at 1.96 Å (4 O), In at 2.15 Å (6 O)", "from_the_defect_Å": 2.49, "in_the_perfect_film": "Zn at 2.01 Å (4 O), Ga at 2.06 Å (5 O), Zn at 2.16 Å (5 O), In at 2.21 Å (6 O)", "moved_from_there_Å": 0.5, "initial-state_shift_in_r²SCAN_eV": -0.38, "of_which_the_change_from_the_perfect_film_eV": -0.49, "shift_with_the_hole_eV": {"r²SCAN": -0.48, "LAK": -0.46, "HSE06": -0.48}}, {"line": "Zn 2p of atom 34", "is": "the most changed metal within 4 Å", "neighbours": "O at 1.85, 1.89 and 1.95 Å; nearest metal Zn at 2.57 Å", "from_the_defect_Å": 2.62, "in_the_perfect_film": "O at 1.94, 2.00, 2.01 and 2.09 Å; nearest metal Zn at 2.80 Å", "moved_from_there_Å": 0.64, "initial-state_shift_in_r²SCAN_eV": 0.65, "of_which_the_change_from_the_perfect_film_eV": 0.57, "shift_with_the_hole_eV": {"r²SCAN": 0.58, "LAK": 0.54, "HSE06": 0.63}}], "other_atoms_within_4_Å": {"columns": "the atom (and its neighbours), its distance from the defect in Å, its initial-state shift in r²SCAN, and the change in that from the perfect film, in eV", "rows": ["O 134 (GaZn3) 1.57 0.45 0.43", "Zn 48 (4 O) 2.06 0.14 -0.05", "Ga 24 (4 O, was 5 O) 2.27 -0.08 -0.32", "Zn 42 (4 O) 2.54 0.21 0.04", "O 77 (Ga2Zn) 3.04 0.23 0.13", "Zn 33 (4 O) 3.14 -0.16 -0.06", "O 150 (Ga2Zn) 3.30 -0.03 -0.20", "O 71 (InZn2, was InZn3) 3.35 -0.64 -0.26", "O 98 (InGaZn2) 3.37 -0.22 -0.06", "O 76 (GaZn2) 3.48 0.27 0.25", "O 130 (InZn3) 3.54 0.00 -0.34", "O 117 (Zn4) 3.56 -0.12 -0.23", "O 151 (InZn3) 3.64 -0.22 0.29", "Zn 36 (4 O) 3.68 -0.16 0.29", "O 138 (GaZn3) 3.73 -0.33 0.13", "Zn 39 (4 O) 3.75 0.38 -0.21", "O 121 (GaZn3) 3.81 0.22 0.07", "In 1 (6 O) 3.93 -0.42 -0.23", "Ga 9 (4 O) 3.95 -0.15 -0.04"]}, "initial-state_shifts_in_r²SCAN_of_the_cell's_83_O": {"mean_change_from_the_perfect_film_of_the_12_within_4_Å_eV": -0.02, "greatest_eV": {"here": 1.0, "at_the_same_sites_in_the_perfect_film": 0.88}, "number_over_+0.8_eV": {"here": 4, "at_the_same_sites_in_the_perfect_film": 1}}, "rough_addition_to_the_shifts_beside_the_defect_if_it_were_alone,_with_no_background_or_free_carriers,_as_a_point_charge_in_the_film's_calculated_static_permittivity_eV": 0.46, "mean_seconds_for_one_hole_on_16_vCPUs,_with_the_last_two_starting_from_r²SCAN's_orbitals": {"the start in PBEsol": 200, "r²SCAN": 282, "LAK": 312, "HSE06": 2332}, "run_times": ["r²SCAN ground state, with core levels and field gradients, in VASP, 2 runs (153 to 154 atoms): 477 to 486 s each on 16 vCPUs (AMD EPYC, Intel Xeon).", "single points with a core hole in r²SCAN, then LAK, then HSE06, in VASP, 2 runs (153 atoms): 2,190 to 4,064 s each on 16 vCPUs (AMD EPYC).", "LAK ground state, with core levels and field gradients, in VASP (153 atoms): 397 s on 16 vCPUs (AMD EPYC).", "HSE06 ground state, with core levels and field gradients, in VASP (153 atoms): 3,573 s on 16 vCPUs (Intel Xeon)."]}